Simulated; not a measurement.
{"formula": "TeO2", "space_group": "P2_12_12_1", "property": "Raman spectrum", "method": {"name": "harmonic modes at Γ, from force constants, Born charges and Raman tensors by perturbation theory in r²SCAN, with Placzek's formula for a powder's areas at 532 nm and 300 K, off resonance", "program": "The DFT code, with our own scripts for the modes, their symmetries and their areas", "known_error": "In our tests on 40 insulators, half of 110 measured Raman lines were met within 1.4%, and nine in ten within 7%; the line of largest area was the one that is measured strongest in 8 of 10 crystals (whose spectra we took from memory), and no efficiency was set against a measured one."}, "notes": ["Strongest means of largest area. Widths aren't calculated, and a narrow line may stand taller.", "Only a few kinds of bond are examined in naming a mode's motion, so it may also stretch others.", "The values leave out spin–orbit coupling.", "The remaining notes are on the crystal's structure and ground state.", "The gap in r²SCAN is typically 20 to 30% too narrow, by our tests.", "With spin–orbit coupling a gap in r²SCAN is usually too narrow, so it needn't be nearer the real one than the gap without."], "caution": "Some of these results are doubtful; see the notes after them.", "structure": {"cell": {"a": 4.433, "b": 4.882, "c": 8.785}, "sites": [["Te", "4a", 0.1184, 0.0321, 0.3975], ["O", "4a", 0.1712, 0.2464, 0.2246], ["O", "4a", 0.2252, 0.3572, 0.5397]], "relaxed_in": "r²SCAN", "starting_structure": "a measured one from the Crystallography Open Database"}, "values": {"lines_allowed_by_symmetry": 33, "strongest_line_cm-1": 672, "strongest_line_percent_of_area": 28, "strongest_line_efficiency_1e-9_per_cm_per_sr": 770, "total_efficiency_1e-9_per_cm_per_sr": 2700, "lines": [{"frequency_cm-1": 54, "symmetry": "A", "area_percent_of_strongest": 9, "kinetic_energy_and_motion": "Te 83%, O 17%"}, {"frequency_cm-1": 82, "symmetry": "B1", "area_percent_of_strongest": "<1", "kinetic_energy_and_motion": "Te 69%, O 31%"}, {"frequency_cm-1": 87, "symmetry": "B2", "area_percent_of_strongest": 1, "kinetic_energy_and_motion": "O 85%, Te 15%"}, {"frequency_cm-1": 109, "symmetry": "A", "area_percent_of_strongest": 39, "kinetic_energy_and_motion": "O 62%, Te 38%"}, {"frequency_cm-1": 132, "symmetry": "B3", "area_percent_of_strongest": 19, "kinetic_energy_and_motion": "Te 88%"}, {"frequency_cm-1": 148, "symmetry": "B1", "area_percent_of_strongest": 3, "kinetic_energy_and_motion": "Te 80%, O 20%"}, {"frequency_cm-1": 151, "symmetry": "B3", "area_percent_of_strongest": "<1", "kinetic_energy_and_motion": "O 79%, Te 21%"}, {"frequency_cm-1": 158, "symmetry": "A", "area_percent_of_strongest": 10, "kinetic_energy_and_motion": "Te 85%, O 15%"}, {"frequency_cm-1": 165, "symmetry": "B2", "area_percent_of_strongest": "<1", "kinetic_energy_and_motion": "Te 75%, O 25%"}, {"frequency_cm-1": 183, "symmetry": "A", "area_percent_of_strongest": 42, "kinetic_energy_and_motion": "O 61%, Te 39%"}, {"frequency_cm-1": 187, "symmetry": "B2", "area_percent_of_strongest": "<1", "kinetic_energy_and_motion": "Te 81%, O 19%"}, {"frequency_cm-1": 212, "symmetry": "B3", "area_percent_of_strongest": "<1", "kinetic_energy_and_motion": "Te 65%, O 35%"}, {"frequency_cm-1": 213, "symmetry": "B1", "area_percent_of_strongest": 1, "kinetic_energy_and_motion": "O 71%, Te 29%"}, {"frequency_cm-1": 215, "symmetry": "A", "area_percent_of_strongest": 4, "kinetic_energy_and_motion": "O 76%, Te 24%"}, {"frequency_cm-1": 289, "symmetry": "B2", "area_percent_of_strongest": "<1", "kinetic_energy_and_motion": "O 87%"}, {"frequency_cm-1": 297, "symmetry": "B1", "area_percent_of_strongest": 2, "kinetic_energy_and_motion": "O 86%"}, {"frequency_cm-1": 307, "symmetry": "B2", "area_percent_of_strongest": 2, "kinetic_energy_and_motion": "O 85%"}, {"frequency_cm-1": 311, "symmetry": "B3", "area_percent_of_strongest": 2, "kinetic_energy_and_motion": "O 96%"}, {"frequency_cm-1": 312, "symmetry": "A", "area_percent_of_strongest": 2, "kinetic_energy_and_motion": "O 98%"}, {"frequency_cm-1": 313, "symmetry": "B3", "area_percent_of_strongest": "<1", "kinetic_energy_and_motion": "O 86%"}, {"frequency_cm-1": 361, "symmetry": "B1", "area_percent_of_strongest": "<1", "kinetic_energy_and_motion": "O 94%"}, {"frequency_cm-1": 415, "symmetry": "B1", "area_percent_of_strongest": "<1", "kinetic_energy_and_motion": "O 92%; stretches Te–O"}, {"frequency_cm-1": 417, "symmetry": "A", "area_percent_of_strongest": 68, "kinetic_energy_and_motion": "O 86%"}, {"frequency_cm-1": 425, "symmetry": "B3", "area_percent_of_strongest": 2, "kinetic_energy_and_motion": "O 85%, Te 15%"}, {"frequency_cm-1": 489, "symmetry": "B2", "area_percent_of_strongest": "<1", "kinetic_energy_and_motion": "O 94%"}, {"frequency_cm-1": 607, "symmetry": "A", "area_percent_of_strongest": 29, "kinetic_energy_and_motion": "O 95%; stretches Te–O"}, {"frequency_cm-1": 615, "symmetry": "B3", "area_percent_of_strongest": "<1", "kinetic_energy_and_motion": "O 95%; stretches Te–O"}, {"frequency_cm-1": 652, "symmetry": "B1", "area_percent_of_strongest": "<1", "kinetic_energy_and_motion": "O 92%; stretches Te–O"}, {"frequency_cm-1": 672, "symmetry": "A", "area_percent_of_strongest": 100, "kinetic_energy_and_motion": "O 90%; stretches Te–O"}, {"frequency_cm-1": 684, "symmetry": "B2", "area_percent_of_strongest": "<1", "kinetic_energy_and_motion": "O 90%; stretches Te–O"}, {"frequency_cm-1": 740, "symmetry": "B2", "area_percent_of_strongest": "<1", "kinetic_energy_and_motion": "O 94%; stretches Te–O"}, {"frequency_cm-1": 786, "symmetry": "B1", "area_percent_of_strongest": "<1", "kinetic_energy_and_motion": "O 94%; stretches Te–O"}, {"frequency_cm-1": 812, "symmetry": "B3", "area_percent_of_strongest": 13, "kinetic_energy_and_motion": "O 91%; stretches Te–O"}], "optical_modes_by_where_symmetry_allows_them": {"Raman": "9A", "Raman and infrared": "8B1 + 8B2 + 8B3"}, "mean_electronic_permittivity": 4.56}, "measured": ["Measured on TeO2 (alpha, tetragonal paratellurite, P41212): electronic permittivity 5.38 (single crystal, along c, 300 K, FT-IR reflectance)."], "ground_state": {"method": "r²SCAN", "program": "dft", "energy_above_hull_meV_per_atom": 0, "magnetic_order": "none"}, "notes_on_the_results": {"notes": ["The line at 417 cm⁻¹ is 68% as strong as the strongest, so the calculation's error could make them change places.", "In the vibration at 672 cm⁻¹, with the largest move of an atom taken as 0.1 Å, the first-order changes of length include −0.07 to +0.11 Å for Te–O (1.86 to 2.18 Å long, and changing most at 1.86).", "Polar modes are given at their transverse frequencies, with only the Raman area that is scattered within about 15 cm⁻¹ of those. Their longitudinal and oblique waves scatter at other frequencies, up to 817 cm⁻¹, and are left out of the lines, the total and the shares.", "A separate calculation of its harmonic spectrum, by frozen waves, found no imaginary mode at its own wavevectors."]}, "run_times": {"this_property": ["r²SCAN DFPT Γ-point phonons, permittivity and Born charges with their ground state (12 atoms, 48 k-points, further k-points of its own for the field's response): 21 s on 16 vCPUs (AMD EPYC).", "r²SCAN DFPT Raman tensors and χ⁽²⁾ with their ground state (12 atoms, 32 k-points, 196-point k-mesh for the density and further k-points of its own for the field's response): 87 s on 16 vCPUs (AMD EPYC).", "Together these used 29 vCPU-minutes."]}}